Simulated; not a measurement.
{"formula": "TlPbGeTe3", "space_group": "P2_1/m", "property": "Bader charges", "method": {"name": "r²SCAN+rVV10, with Bader's analysis of the density", "program": "our DFT code", "known_error": "In our tests on over 100 crystals, our DFT code's and VASP's mean charges of an element differed by 0.01 e in the median, and by about 0.3 e at most, in perchlorates, where our DFT code's match a calculation with all the electrons."}, "notes": ["Sites are numbered by element in the order of the structure's list, and are given only where an element's atoms differ by 0.05 e or more.", "A Bader charge is not an oxidation state: in a salt it's usually smaller, and in an alloy it also counts how the atoms share the space.", "Our own script averages the atoms' charges, and gives any maximum of the density on a bond between two like atoms of a non-metal or metalloid to those atoms.", "Electrons between the atoms, as in an electride, count as an atom's unless the density has a maximum there.", "The values leave out spin–orbit coupling."], "values": {"mean_charges_e": {"Tl": 0.47, "Pb": 0.72, "Ge": 0.34, "Te": -0.51}, "charges_of_unlike_sites_e": {"Te1": -0.51, "Te2": -0.71, "Te3": -0.31}, "mean_basin_volumes_Å3": {"Tl": 32.9, "Pb": 27.8, "Ge": 20.4, "Te": 39.9}}, "structure": {"cell": {"a": 8.546, "b": 4.901, "c": 9.815, "beta": 101.6}, "sites": [["Tl", "2e", 0.2295, 0.25, 0.2608], ["Pb", "2e", 0.6765, 0.25, 0.1032], ["Ge", "2e", 0.1006, 0.25, 0.6163], ["Te", "2e", 0.0566, 0.25, 0.8745], ["Te", "2e", 0.5228, 0.25, 0.7941], ["Te", "2e", 0.796, 0.25, 0.4593]], "relaxed_in": "r²SCAN+rVV10", "starting_structure": "a calculated one from the Alexandria database"}, "ground_state": {"method": "r²SCAN+rVV10", "program": "our DFT code", "energy_above_hull_meV_per_atom": 79, "magnetic_order": "none"}, "run_times": {"this_property": ["Our DFT code, r²SCAN+rVV10 single point with Bader charges (12 atoms, 210 k-points): 29 s on 16 vCPUs (Intel Xeon)."]}}